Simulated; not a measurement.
{"formula": "Fe3Ni", "space_group": "P2/m", "property": "magnetic moments under pressure", "method": {"name": "r²SCAN, from cells of slightly less and more volume with the shape and atoms relaxed, at 0 K", "program": "dft", "known_error": "In our tests of r²SCAN on three strongly magnetic metals, the net moment's fall with pressure was within 12% of the measured one in two of them, but three times too small in YFe₂, and in 29 crystals whose d ln m/d ln V was 1 or more, another meta-GGA found no magnetic order in half, and typically differed by a factor of two in the rest."}, "notes": ["The remaining notes are on the crystal's structure and ground state.", "r²SCAN puts the magnetic metals Cr, Fe and Co too low in energy beside many of their compounds, so one that has been made can seem unstable, most of all where that element is among its competing phases.", "r²SCAN can give a metal moments that are too large, or that the real one lacks, and can choose the wrong order."], "structure": {"cell": {"a": 2.466, "b": 4.026, "c": 4.713, "beta": 100.17}, "sites": [["Fe", "1a", 0, 0, 0], ["Fe", "2n", 0.2473, 0.5, 0.7519], ["Ni", "1g", 0.5, 0, 0.5]], "relaxed_in": "r²SCAN", "starting_structure": "a calculated one from the Alexandria database"}, "values": {"log_moment_slope_with_log_volume": 0.45, "hydrostatic_bulk_modulus_GPa": 188}, "ground_state": {"method": "r²SCAN", "program": "dft", "energy_above_hull_meV_per_atom": 28, "magnetic_order": "ferromagnetic"}, "notes_on_the_results": {"notes": ["With 2% less and more volume (steps of 0.02 in ln V), and the shape and atoms relaxed, in the same magnetic order, the pressure changes by +3.94 and −3.58 GPa, which is a bulk modulus of 188 GPa. Each 1% of volume changes a by 0.34%, b by 0.34% and c by 0.33%, and the angles too.", "The integral of the spin density's size, which is 2.54 μB per atom, changes by −0.91% when squeezed and by +0.90% when stretched, so d ln m/d ln V is 0.45. The net moment changes by −0.062 and +0.062 μB per formula unit."]}, "run_times": {"this_property": ["r²SCAN relaxation in a fixed cell, 9 runs (4 atoms, 4,620 k-points, spin-polarised): from 20 s (1 step) to 73 s (3 steps) on 16 vCPUs, summing to 4.8 min."]}}